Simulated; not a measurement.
{"formula": "Pd5AuAs2", "space_group": "Immm", "property": "optical response and colour of a metal", "method": {"name": "r²SCAN", "program": "dft", "known_error": "In our tests on 21 metals, its reflectance near 633 nm missed the measured one by 4 percentage points in the median, but by 19 to 28 in copper, TiN and AuAl₂, and in an earlier test by 38 in VN."}, "notes": ["The spectrum is that of independent particles, without local fields or spin–orbit coupling. The free electrons' damping isn't calculated, but taken as 0.1 eV. The transitions between bands are smeared by 0.1 eV, and their lifetimes, which would smooth peaks and dips, are left out.", "A reflectance is a flat surface's at normal incidence, and the colour is that of its mirror reflection in daylight. They and ε are means over polarisations. The film is free-standing and has that mean ε, and the sunlight is AM1.5G. The sphere is far smaller than the wavelength, and a value for a range is a mean over photon energy.", "The lowest plasmon is taken as the first energy at which ε₁ rises through zero with an ε₂ under 2, or under 5 if that zero is sharp."], "caution": "The crystal's structure or ground state is in some doubt; see the notes after the results.", "structure": {"cell": {"a": 3.668, "b": 5.991, "c": 12.011}, "sites": [["Pd", "2a", 0, 0, 0], ["Pd", "8l", 0, 0.2495, 0.368], ["Au", "2d", 0.5, 0, 0.5], ["As", "4i", 0, 0, 0.205]], "relaxed_in": "r²SCAN", "starting_structure": "a calculated one from the Alexandria database"}, "values": {"unscreened_plasma_energy_of_free_electrons_eV": 4.31, "least_unscreened_plasma_energy_over_polarisations_eV": 3.83, "polarisation_of_plasmon_and_onset": "along a", "lowest_plasmon_eV": null, "interband_onset_eV": null, "reflectance_percent": {"450 nm": 46, "550 nm": 56, "633 nm": 63, "650 nm": 63}, "permittivity_at_633_nm": {"ε1": -8.1, "ε2": 16}, "interband_ε2": {"0.5 eV": 89, "0.75 eV": 68, "1 eV": 42, "1.25 eV": 27, "1.5 eV": 22, "2 eV": 15, "3 eV": 11, "5 eV": 6.7}, "plasmonic_quality_−ε1/ε2_at_633_nm": 0.51, "colour_CIELAB": {"L*": 80, "a*": 3, "b*": 9, "C*": 10}, "sunlight_absorbed_by_an_opaque_piece_percent": 36, "daylight_through_a_10_nm_film_percent": 32, "width_of_hyperbolic_range_eV": 0.0, "absorption_of_a_small_sphere_in_water_um2_per_um3": {"400 to 700 nm": 21, "700 to 1350 nm": 4.8}, "mean_interband_ε2_from_800_to_2500_nm": 47}, "ground_state": {"method": "r²SCAN", "program": "dft", "energy_above_hull_meV_per_atom": 42, "magnetic_order": "none"}, "notes_on_the_results": {"notes": ["The free electrons' plasma energy is 4.31 eV (5.1 along a, 3.9 along b and 3.8 along c). The plasmon is given for light polarised along a, where the crystal conducts best. That polarisation's ε₁ first rises through zero at 4.23 eV, but with an ε₂ of 6.8 that is too damped to count as a plasmon. That polarisation has no plasmon up to 24 eV.", "For light polarised along a, the ε₂ of the transitions between bands is already over 1 at 0.3 eV, the lowest energy that is looked at, so no onset is given.", "At 633 nm, depending on the polarisation, it reflects 66% along a, 58% along b and 63% along c, a contrast of 8 points.", "The absorption of a small sphere of it in water has no strong, clear peak between 0.5 and 5 eV, but rises to 66 μm² per μm³ by 5 eV. The sphere's plasmon needs ε₁ near −3.5 and a small ε₂.", "From 3.75 eV to 4.75 eV, ε₁ is negative for one polarisation and positive for another, and that is the widest of several such stretches. But to count as hyperbolic it has to be larger in size than ε₂ in both, and no such range is 0.05 eV wide. Within that stretch it comes nearest at 4.40 eV, where ε is 0.26 + 7.5i along a, 1.0 + 8.0i along b and −0.96 + 7.3i along c.", "The remaining notes are on the crystal's structure and ground state.", "The crystal's relaxation moved far from the starting structure."]}, "run_times": {"this_property": ["r²SCAN single point with independent-particle optics (8 atoms, 432 k-points, 136 bands, k·p interpolation between the k-points): 2.5 min on 4 vCPUs (AMD EPYC)."]}}